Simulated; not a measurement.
{"material": "amorphous Ge₃₀Se₇₀", "family": "infrared chalcogenide glasses", "design": {"base": "Se", "second": "Ge", "second_percent": 30, "third": null, "third_percent": 0, "fourth": null, "fourth_percent": 0}, "nominal_atomic_percent": {"Ge": 30.0, "Se": 70.0}, "method": "One cell of this glass, which learned potentials quenched from the melt and DFT then relaxed. One cell's values scatter about the glass's. The melts were cooled under a load, which was chosen to bring six trial glasses near their measured densities. So fast a quench leaves more disorder than a real glass has, and the composition may really crystallise or unmix. VASP then calculated the cells in r²SCAN+rVV10 at one k-point, without spin. A cell counts as relaxed if no force is over 0.15 eV/Å. A learned potential proposes how the ions follow a strain or a field, and directions in which it slides are pinned. That can leave one cell's modulus a fifth too high. The moduli are Voigt's averages, an upper bound. Neighbours are counted within 0.4 Å of the sum of their covalent radii but not across four-membered rings, and their means are over the atoms. The mean bond length averages each kind of bond's median. The formation energy is from the elements' crystals and molecules, whose runs had their own cutoff and k-meshes, with no correction. The electrons' responses are plain r²SCAN's. The spectrum is of independent electrons on a finer mesh, with the empty bands raised by HSE06's shift. Tauc's line is fitted where α is 100,000 to 400,000 per cm. The index is at 1550 nm, from that spectrum alone. The index leaves out the defects' absorption, below the Tauc gap or under 0.25 eV in r²SCAN. A nearly gapless cell's index can be a fifth from the others'.", "check_against_measurements": {"summary": "Against measurements on chalcogenide films and glasses, this method's mean error, and its root-mean-square error in a change, were: density 3% low and 4% (32 cases, and 1 with no value); Young's modulus 14% low and 20% (32 cases); index 7% high and 11% (18 cases); dielectric constant κ 4% high and 24% (8 cases, and 2 with no value); Tauc gap 22% low and 29% (27 cases). Over amorphous materials of all sorts, they were 1% high and 2% for 50 bond lengths, and 1% high and 13% for 53 coordination numbers. Between like materials the Tauc gap did no better than predicting no change. There were too few cases to judge dielectric constant κ. No formation energy or thermal conductivity was compared.", "properties": {"density": {"bar": "met", "least_change_taken_as_resolved": "10%"}, "Young's modulus": {"bar": "missed, with an error in a change of 20%, against a bar of 13% and 44% for predicting no change", "least_change_taken_as_resolved": "22%"}, "refractive index": {"bar": "missed, with an error in a change of 11%, against a bar of 3.5% and 22% for predicting no change", "least_change_taken_as_resolved": "13%"}, "mean bond length": {"bar": "missed, with an error in a change of 2.7% among films, against a bar of 2% and 22% for predicting no change", "least_change_taken_as_resolved": "4%"}, "mean coordination number": {"bar": "missed, with an error in a change of 13% (15% among films), against a bar of 10% and 69% for predicting no change", "least_change_taken_as_resolved": "17%"}}, "failed": {"Tauc gap, between like materials": "an error in a change of 29%, against a bar of 9% and 24% for predicting no change"}}, "atoms_in_the_cell": {"Ge": 30, "Se": 70}, "density_g_per_cm3": 4.017, "youngs_modulus_gpa": 12.378, "mean_coordination": 2.62, "mean_bond_length_angstrom": 2.376, "formation_energy_ev_per_atom": -0.175, "bulk_modulus_gpa": 9.383, "shear_modulus_gpa": 4.835, "failures": [], "structure_from_the_learned_potential": {"cubic_cell_side_angstrom": 14.612, "positions_angstrom": {"Ge": [[8.73, 6.419, 1.935], [4.358, 11.203, 8.674], [11.267, 0.776, 4.256], [1.56, 4.86, 1.304], [8.913, 7.933, 13.431], [6.069, 8.779, 7.803], [8.531, 8.464, 5.28], [13.829, 6.068, 10.607], [11.635, 0.934, 0.421], [2.979, 1.594, 5.64], [11.957, 14.569, 9.382], [13.168, 11.473, 8.117], [2.147, 5.428, 9.654], [10.547, 12.885, 12.799], [9.623, 1.83, 9.232], [3.936, 11.412, 1.701], [10.75, 10.082, 6.734], [1.64, 12.421, 9.725], [4.611, 14.142, 10.959], [1.258, 9.476, 2.524], [0.363, 6.944, 4.378], [8.85, 2.851, 5.752], [2.6, 3.982, 12.895], [4.084, 13.965, 3.978], [12.938, 12.694, 2.046], [1.87, 4.367, 6.423], [6.855, 3.548, 2.582], [7.632, 14.434, 11.267], [13.553, 3.948, 13.778], [8.715, 6.941, 10.551]], "Se": [[1.198, 7.401, 10.553], [3.74, 11.766, 11.02], [4.745, 0.203, 1.806], [2.869, 12.825, 7.721], [11.326, 11.097, 1.376], [13.648, 14.268, 0.447], [3.193, 9.252, 1.18], [6.476, 7.161, 1.719], [0.146, 4.15, 9.502], [11.94, 2.344, 9.471], [3.836, 4.393, 10.933], [8.083, 3.1, 8.013], [7.796, 6.043, 12.581], [12.877, 5.994, 12.769], [12.277, 13.238, 4.263], [9.001, 0.603, 4.979], [5.505, 12.095, 0.074], [10.991, 3.91, 5.455], [9.804, 14.218, 8.476], [9.82, 8.847, 11.464], [13.608, 13.795, 7.805], [0.672, 11.928, 2.746], [9.681, 8.06, 7.307], [6.666, 11.08, 8.251], [10.383, 5.514, 9.513], [12.164, 7.021, 9.193], [9.718, 14.254, 14.552], [4.071, 2.646, 14.136], [2.791, 0.967, 10.516], [14.395, 5.515, 6.148], [5.841, 10.047, 13.603], [1.828, 14.573, 4.399], [0.993, 14.204, 11.141], [2.092, 12.859, 1.099], [11.718, 10.954, 13.704], [9.663, 6.747, 4.103], [8.804, 4.144, 1.373], [5.11, 0.504, 5.775], [3.364, 5.721, 7.649], [2.217, 6.339, 3.035], [10.946, 11.15, 8.857], [8.61, 12.282, 11.592], [5.866, 0.145, 12.835], [13.868, 4.365, 1.472], [11.639, 2.605, 13.377], [2.19, 6.032, 13.974], [10.426, 7.38, 0.554], [13.063, 10.123, 6.153], [6.201, 8.185, 5.484], [6.266, 14.304, 9.295], [6.864, 1.18, 2.053], [6.57, 7.136, 9.459], [11.335, 2.177, 2.374], [1.629, 2.246, 7.482], [5.222, 5.111, 1.81], [14.154, 8.326, 1.369], [1.457, 9.044, 4.852], [12.347, 2.038, 5.931], [12.967, 7.59, 3.256], [2.815, 2.81, 1.534], [9.319, 10.705, 4.926], [8.828, 1.825, 11.471], [12.446, 13.535, 11.482], [7.862, 9.593, 0.15], [4.458, 11.622, 4.008], [0.16, 10.59, 9.672], [3.093, 3.681, 4.533], [3.689, 9.01, 8.192], [0.625, 2.652, 12.782], [6.973, 4.021, 4.913]]}}, "structure_relaxed_by_dft": {"cubic_cell_side_angstrom": 14.714, "positions_angstrom": {"Ge": [[8.726, 6.667, 1.971], [4.412, 11.289, 8.771], [11.226, 0.797, 4.258], [1.549, 4.902, 1.325], [9.061, 7.889, 13.461], [6.165, 8.84, 7.999], [8.592, 8.603, 5.437], [13.952, 5.901, 10.665], [11.773, 0.827, 0.482], [2.899, 1.59, 5.439], [12.093, 14.562, 9.481], [13.35, 11.519, 8.236], [2.221, 5.425, 9.728], [10.676, 12.906, 12.909], [9.756, 1.753, 9.363], [3.614, 11.692, 1.274], [10.88, 10.166, 6.902], [1.711, 12.603, 9.76], [4.683, 14.247, 11.082], [0.959, 9.776, 2.638], [0.443, 6.997, 4.456], [8.926, 2.855, 5.912], [2.691, 4.12, 13.048], [3.946, 14.099, 3.631], [13.044, 12.717, 2.238], [1.956, 4.388, 6.441], [6.982, 3.69, 2.719], [7.721, 14.472, 11.428], [13.755, 3.811, 13.908], [8.911, 6.858, 10.585]], "Se": [[1.131, 7.366, 10.554], [3.721, 11.884, 11.093], [4.665, 0.243, 1.522], [2.989, 12.944, 7.763], [11.333, 11.26, 1.435], [13.799, 14.344, 0.701], [2.586, 9.592, 0.924], [6.502, 7.297, 1.448], [0.298, 4.021, 9.624], [12.09, 2.227, 9.56], [3.925, 4.537, 11.086], [8.225, 3.084, 8.218], [8.053, 5.919, 12.631], [12.912, 5.756, 12.773], [12.099, 13.333, 4.349], [9.039, 0.615, 5.188], [5.347, 11.844, 14.329], [11.025, 3.943, 5.45], [9.92, 14.24, 8.588], [10.091, 8.718, 11.493], [13.726, 13.844, 7.864], [0.27, 11.916, 3.337], [9.797, 8.136, 7.426], [6.737, 11.151, 8.438], [10.463, 5.426, 9.375], [12.332, 6.834, 9.169], [9.829, 14.318, 14.588], [4.339, 3.167, 14.414], [2.918, 1.021, 10.551], [14.631, 5.611, 6.294], [5.71, 9.713, 13.486], [1.706, 0.126, 4.049], [1.045, 14.445, 11.096], [2.489, 13.641, 0.719], [11.833, 11.02, 13.889], [9.602, 6.895, 4.17], [8.89, 4.387, 1.486], [4.979, 0.418, 5.534], [3.514, 5.608, 7.755], [2.201, 6.465, 2.98], [11.138, 11.2, 9.041], [8.712, 12.316, 11.712], [5.93, 0.163, 12.961], [13.969, 4.289, 1.504], [11.884, 2.434, 13.472], [1.983, 6.128, 14.055], [10.472, 7.61, 0.627], [13.187, 10.15, 6.295], [6.275, 8.249, 5.694], [6.377, 14.357, 9.431], [6.883, 1.462, 2.014], [6.689, 7.25, 9.705], [11.052, 2.11, 2.3], [1.591, 2.213, 7.343], [5.392, 5.512, 2.627], [14.054, 8.398, 1.569], [1.579, 9.067, 4.858], [12.485, 2.127, 5.762], [13.039, 7.532, 3.488], [2.798, 2.831, 1.43], [9.399, 10.853, 5.152], [8.981, 1.729, 11.613], [12.596, 13.449, 11.541], [7.795, 9.528, 14.603], [4.251, 11.748, 3.598], [0.296, 10.706, 9.768], [3.034, 3.761, 4.441], [3.78, 9.058, 8.362], [0.832, 2.615, 12.943], [7.12, 4.088, 5.09]]}}, "run_times": ["melt and quench on a learned NEP in LAMMPS, and an anneal on PET-MAD-S 1.6, 6 runs (100 atoms): 702 to 845 s each on 4 vCPUs (AMD EPYC, Intel Xeon).", "r²SCAN+rVV10 relaxation in VASP, 6 runs (100 atoms): 324 to 1,566 s each on 16 vCPUs (AMD EPYC, Intel Xeon).", "r²SCAN response to a field in VASP, 4 runs (100 atoms): 1,149 to 2,587 s each on 16 vCPUs (AMD EPYC, Intel Xeon).", "r²SCAN+rVV10 force constants in VASP, 4 runs (100 atoms): 496 to 670 s each on 16 vCPUs (AMD EPYC).", "r²SCAN+rVV10 elastic constants in VASP, 6 runs (100 atoms): 757 to 1,183 s each on 16 vCPUs (AMD EPYC, Intel Xeon).", "HSE06 levels in VASP, 4 runs (100 atoms): 161 to 279 s each on 16 vCPUs (AMD EPYC, Intel Xeon).", "r²SCAN optical spectrum in VASP, 4 runs (100 atoms): 405 to 673 s each on 16 vCPUs (AMD EPYC, Intel Xeon)."]}